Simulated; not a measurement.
{"formula": "InGaP2", "space_group": "I-42d", "property": "point defect", "of": {"defect": "In on Ga's site"}, "method": {"name": "HSE06 supercell at one k-point, with the atoms held where r²SCAN left them after a search in PBEsol, and corrected for its size", "program": "VASP 6.6.1, with our DFT code for the band gap and the permittivities, and pydefect 0.10.1 for the correction", "known_error": "This sort of defect wasn't checked systematically, but donors' levels deeper than 0.1 eV were 0.3 eV from measured ones on average, and anion vacancies' 0.5 eV."}, "notes": ["Charges from +2 to −2 were calculated, in a supercell of 48 atoms whose images lie 10.6 Å apart. There, at one mean-value k-point, away from Γ, VASP relaxed 13 defect structures with PBEsol, and then, with r²SCAN, the best at each charge that the defect held. A relaxation stops, often at its first step in the second functional, once it is predicted to gain under 4 meV more in the first or 8 meV in the second, and that gain is counted. One that runs out of steps may have up to 50 meV left. The size correction (after Kumagai and Oba) uses a static permittivity of 12.1 to 12.2 by axis.", "VASP then ran HSE06 on one of the defect's structures and on the perfect cell, with the atoms held. Those are the states that were stable in r²SCAN or might become so, and the hybrid hasn't tested any other charge. The valence-band top is the perfect cell's highest level, moved by r²SCAN's step from its k-point to the true top, and the gap of 2.0 eV is HSE06's by our DFT code.", "An electron that might trap itself beside it wasn't sought. Only the nearest neighbours are listed, so longer bonds may be left out.", "The remaining notes are on the crystal's structure and ground state.", "The gap in r²SCAN is typically 20 to 30% too narrow, by our tests."], "caution": "The crystal's structure or ground state is in some doubt; see the notes after the results.", "values": {"host_band_gap_eV": 1.97, "stable_charges": [0], "transition_levels": []}, "structure": {"cell": {"a": 5.69, "c": 11.279}, "sites": [["In", "4a", 0, 0, 0], ["Ga", "4b", 0, 0, 0.5], ["P", "8d", 0.2771, 0.25, 0.125]], "relaxed_in": "r²SCAN", "starting_structure": "a calculated one from the Alexandria database"}, "ground_state": {"method": "r²SCAN", "program": "our DFT code", "energy_above_hull_meV_per_atom": 12, "magnetic_order": "none"}, "notes_on_the_results": {"notes": ["The defect is neutral at every Fermi level, with no level found in the gap. No positive state was found to be stable in the gap. No negative state was found to be stable in the gap.", "Counting from the valence-band top, the study from r²SCAN's energies, in the same gap, has no level in the gap.", "At a charge of 0, it has 4 P at 2.53 Å, where Ga had 4 P at 2.37 Å.", "The remaining notes are on the crystal's structure and ground state.", "Learned potentials relaxed some other structures of this formula and put them higher, and DFT didn't calculate them, so one may still be lower."]}, "run_times": {"this_property": ["Our DFT code, r²SCAN single point (8 atoms, 75 k-points): 7 s on 4 vCPUs (AMD EPYC).", "Our DFT code, HSE06 single point with band energies (8 atoms, 75 k-points, bands at 3 k-points): 41 s on 16 vCPUs (Intel Xeon).", "Our DFT code, r²SCAN single point with band energies (8 atoms, 5×5×5 k-mesh, bands at 4 k-points): 5 s on 4 vCPUs (AMD EPYC).", "Our DFT code, r²SCAN DFPT Γ-point phonons, permittivity and Born charges with their ground state (8 atoms, 75 k-points, 8×8×8 k-mesh for the density and further k-points of its own for the field's response): 34 s on 16 vCPUs (AMD EPYC).", "pydefect, finite-size charge corrections, 14 runs: 2 s each on 4 vCPUs (Intel Xeon), summing to 28 s.", "Its runs, timed or not, include those on the perfect crystal, and the semilocal search for the defect's structures."]}}